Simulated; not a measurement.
{"formula": "MgZnTe2", "space_group": "Pmc2_1", "property": "electric field gradients and quadrupole couplings", "method": {"name": "r²SCAN+rVV10", "program": "dft", "known_error": "In our tests on 74 crystals, 83 quadrupole couplings of various elements lay typically 10% from the measured ones, and within 25% four times in five, though small ones can be far off."}, "notes": ["The gradients are for atoms at rest. Vzz is the tensor's principal value of largest size. A coupling is the size of eQVzz/h, for the isotope's tabulated quadrupole moment Q (Stone, IAEA, INDC(NDS)-0833, 2021). A site's number counts its element's sites in the structure's order.", "Spin–orbit coupling is left out, which can move the gradients at and beside Te. In our tests it moved some heavy elements' by next to nothing, and Bi's in Bi₂Se₃ by over half.", "The remaining notes are on the crystal's structure and ground state.", "The gap in r²SCAN+rVV10 is typically 20 to 30% too narrow, by our tests.", "With spin–orbit coupling a gap in r²SCAN+rVV10 is usually too narrow, so it needn't be nearer the real one than the gap without."], "caution": "Some of these results are doubtful; see the notes after them.", "structure": {"cell": {"a": 4.402, "b": 7.691, "c": 7.265}, "sites": [["Mg", "2a", 0, 0.1698, 0], ["Zn", "2b", 0.5, 0.3372, 0.4986], ["Te", "2a", 0, 0.1757, 0.3836], ["Te", "2b", 0.5, 0.3449, 0.8629]], "relaxed_in": "r²SCAN+rVV10", "starting_structure": "a calculated one from the Alexandria database"}, "values": {"sites": {"Mg": {"Vzz_1e21_V_per_m2": -0.21, "asymmetry": 0.25, "isotope": "25Mg", "quadrupole_coupling_size_MHz": 1.01, "highest_NQR_line_MHz": 0.3}, "Zn": {"Vzz_1e21_V_per_m2": -0.41, "asymmetry": 0.76, "Vzz_axis": "at 27° to its shortest bond (to Te)", "isotope": "67Zn", "quadrupole_coupling_size_MHz": 1.21, "highest_NQR_line_MHz": 0.333}, "Te1": {"Vzz_1e21_V_per_m2": 11.5, "asymmetry": 0.83}, "Te2": {"Vzz_1e21_V_per_m2": -13.7, "asymmetry": 0.73}}}, "ground_state": {"method": "r²SCAN+rVV10", "program": "dft", "energy_above_hull_meV_per_atom": 21, "magnetic_order": "none"}, "notes_on_the_results": {"notes": ["Where the asymmetry is near 1, Vzz's sign and axis say little."]}, "run_times": {"this_property": ["r²SCAN+rVV10 single point with electric field gradients (8 atoms, 160 k-points): 27 s on 4 vCPUs (AMD EPYC)."]}}